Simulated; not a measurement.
{"formula": "Ca12Co7FeO24", "space_group": "P2", "property": "Bader charges", "method": {"name": "r²SCAN+U (U = 2.3 eV on Co and 2.5 eV on Fe), with Bader's analysis of the density", "program": "our DFT code", "known_error": "In our tests on over 100 crystals, our DFT code's and VASP's mean charges of an element differed by 0.01 e in the median, and by about 0.3 e at most, in perchlorates, where our DFT code's match a calculation with all the electrons."}, "notes": ["Sites are numbered by element in the order of the structure's list, and are given only where an element's atoms differ by 0.05 e or more.", "A Bader charge is not an oxidation state: in a salt it's usually smaller, and in an alloy it also counts how the atoms share the space.", "Our own script averages the atoms' charges, and gives any maximum of the density on a bond between two like atoms of a non-metal or metalloid to those atoms.", "The remaining notes are on the crystal's structure and ground state.", "In our tests on oxides, the gap in r²SCAN with a U missed measured ones by 0.5 eV on average, and was about as often too wide as too narrow.", "r²SCAN+U can choose the wrong magnetic order, or give one to a crystal that really has none."], "caution": "The crystal's structure or ground state is in some doubt; see the notes after the results.", "values": {"mean_charges_e": {"Ca": 1.58, "Co": 1.49, "Fe": 1.8, "O": -1.3}, "charges_of_unlike_sites_e": {"Co1": 1.6, "Co2": 1.59, "Co3": 1.59, "Co4": 1.42, "Co5": 1.42}, "mean_basin_volumes_Å3": {"Ca": 11.1, "Co": 7.8, "Fe": 8.6, "O": 12.3}}, "structure": {"cell": {"a": 6.254, "b": 9.066, "c": 8.692, "beta": 93.52}, "sites": [["Ca", "1a", 0, 0, 0], ["Ca", "1b", 0, 0.5006, 0.5], ["Ca", "1c", 0.5, 0.7674, 0], ["Ca", "1d", 0.5, 0.2652, 0.5], ["Ca", "2e", 0.1295, 0.8167, 0.6866], ["Ca", "2e", 0.1312, 0.3162, 0.1881], ["Ca", "2e", 0.3685, 0.9505, 0.3123], ["Ca", "2e", 0.369, 0.4502, 0.8137], ["Co", "1a", 0, 0.6277, 0], ["Co", "1b", 0, 0.1279, 0.5], ["Co", "1c", 0.5, 0.1392, 0], ["Co", "2e", 0.25, 0.1338, 0.7501], ["Co", "2e", 0.249, 0.6341, 0.25], ["Fe", "1d", 0.5, 0.635, 0.5], ["O", "2e", 0.0406, 0.5685, 0.7725], ["O", "2e", 0.0404, 0.0694, 0.2718], ["O", "2e", 0.1591, 0.2975, 0.6248], ["O", "2e", 0.1588, 0.797, 0.1245], ["O", "2e", 0.2168, 0.2327, 0.9417], ["O", "2e", 0.2123, 0.7335, 0.4411], ["O", "2e", 0.2845, 0.5352, 0.0585], ["O", "2e", 0.2833, 0.0353, 0.5584], ["O", "2e", 0.343, 0.4697, 0.3752], ["O", "2e", 0.3411, 0.9702, 0.8753], ["O", "2e", 0.4597, 0.1981, 0.228], ["O", "2e", 0.4599, 0.6997, 0.7245]], "relaxed_in": "r²SCAN+U (U = 2.3 eV on Co and 2.5 eV on Fe)", "starting_structure": "a calculated one from the Materials Project"}, "ground_state": {"method": "r²SCAN+U", "program": "our DFT code", "energy_above_hull_meV_per_atom": 21, "magnetic_order": "ferrimagnetic", "kind_of_order_is_decided_in_this_method": false}, "notes_on_the_results": {"notes": ["The remaining notes are on the crystal's structure and ground state.", "The magnetic order is undecided, since the lowest states are too close to rank with confidence.", "The gap depends on the order: in r²SCAN+U and on the same k-points, another state, with opposed spins and no net moment, has a gap that is 0.07 eV wider."]}, "run_times": {"this_property": ["Our DFT code, r²SCAN+U single point with Bader charges (44 atoms, 72 k-points, spin-polarised): 3.3 min on 16 vCPUs (AMD EPYC)."]}}